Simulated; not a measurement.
{"formula": "Ca2Pb3SnTe6", "space_group": "C2/m", "property": "Mössbauer parameters", "of": {"nucleus": "119Sn"}, "method": {"name": "r²SCAN+rVV10", "program": "dft", "known_error": "In our tests its isomer shifts missed 27 measured ones by 0.12 mm/s on average, and its splittings were typically a quarter off, and too large for tin(II)."}, "notes": ["The parameters are for atoms at rest. Velocities are for the γ ray of 23.87 keV. The splitting has the sign of eQVzz, for the excited level's tabulated quadrupole moment Q of −132 mb (Stone, IAEA, INDC(NDS)-0833, 2021).", "The isomer shift is against CaSnO₃ or SnO₂, from the density at the nucleus by a straight line that is fitted to the measured shifts of 27 sites. How well it ranks similar crystals hasn't been tested.", "Spin–orbit coupling is left out, which can move the gradients at and beside Pb, Sn and Te. In our tests it moved some heavy elements' by next to nothing, and Bi's in Bi₂Se₃ by over half.", "The remaining notes are on the crystal's structure and ground state.", "The ground state's two gaps alone don't show whether spin–orbit coupling has inverted the bands.", "Without spin–orbit coupling, the gap in r²SCAN+rVV10 of a compound of Pb, Bi or Po can be far wider than the real one, as it is in PbTe and Bi₂Te₃.", "With spin–orbit coupling a gap in r²SCAN+rVV10 is usually too narrow, unless the bands are inverted, so it needn't be nearer the real one than the gap without."], "structure": {"cell": {"a": 19.834, "b": 4.537, "c": 9.111, "beta": 103.45}, "sites": [["Ca", "4i", 0.333, 0, 0.1656], ["Pb", "2a", 0, 0, 0], ["Pb", "4i", 0.333, 0, 0.6658], ["Sn", "2c", 0, 0, 0.5], ["Te", "4i", 0.1645, 0, 0.5885], ["Te", "4i", 0.1683, 0, 0.0796], ["Te", "4i", 0.498, 0, 0.2545]], "relaxed_in": "r²SCAN+rVV10", "starting_structure": "a calculated one from the Alexandria database"}, "values": {"sites": {"Sn": {"isomer_shift_mm_per_s": 3.61, "quadrupole_splitting_mm_per_s": -0.08, "Vzz_1e21_V_per_m2": 0.94, "asymmetry": 0.21, "Vzz_axis": "at 38° to its shortest bond (to Te)"}}}, "ground_state": {"method": "r²SCAN+rVV10", "program": "dft", "energy_above_hull_meV_per_atom": 19, "magnetic_order": "none"}, "notes_on_the_results": {"notes": ["By Löwdin's projections, Sn's valence shell holds 1.89 s and 1.89 p electrons, of which the p orbital along the axis of Vzz holds 0.62 electrons, and the two across it 0.63 each on average. These counts move charge from anions to cations, so they compare only between sites with like neighbours, and to about 0.03 electron. In our tests an imbalance of under 0.2 electron followed the gradient poorly. In a few test crystals an s electron was worth about +3.6 mm/s of shift, and a p electron −0.4."]}, "run_times": {"this_property": ["r²SCAN+rVV10 single point with electric field gradients (12 atoms, 96 k-points): 17 s on 16 vCPUs (Intel Xeon).", "r²SCAN+rVV10 single point (12 atoms, 96 k-points): 22 s on 16 vCPUs (Intel Xeon).", "Together these used 10 vCPU-minutes."]}}